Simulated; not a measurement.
{"formula": "Cs2NaErF6", "space_group": "Fm-3m", "property": "electric field gradients and quadrupole couplings", "method": {"name": "r²SCAN", "program": "our DFT code", "known_error": "In our tests on 74 crystals, 83 quadrupole couplings of various elements lay typically 10% from the measured ones, and within 25% four times in five, though small ones can be far off."}, "notes": ["The gradients are for atoms at rest. Vzz is the tensor's principal value of largest size.", "The remaining notes are on the crystal's structure and ground state.", "Er is calculated as trivalent, with its 4f electrons held in the core, so their moment and levels are left out. Its PAW file is pslibrary's, regenerated with an added f projector that was set by agreement with VASP.", "The gap in r²SCAN is usually too narrow, but the 4f levels that are left out, above all Pr's and Tb's, can really lie inside a wide gap, and make the real one narrower still."], "structure": {"cell": {"a": 8.986}, "sites": [["Cs", "8c", 0.25, 0.25, 0.25], ["Na", "4a", 0, 0, 0], ["Er", "4b", 0.5, 0.5, 0.5], ["F", "24e", 0.2608, 0, 0]], "relaxed_in": "r²SCAN", "starting_structure": "a calculated one from the Materials Project"}, "values": {"sites": {"Cs": {"Vzz_1e21_V_per_m2": 0.0}, "Na": {"Vzz_1e21_V_per_m2": 0.0}, "Er": {"Vzz_1e21_V_per_m2": 0.0}, "F": {"Vzz_1e21_V_per_m2": 1.18, "asymmetry": 0.0, "Vzz_axis": "along ⟨100⟩ (along its bonds to Er and Na)"}}}, "ground_state": {"method": "r²SCAN", "program": "our DFT code", "energy_above_hull_meV_per_atom": 0, "magnetic_order_without_4f_moments": "none"}, "notes_on_the_results": {"notes": ["Among the atoms of F, Vzz lies along 3 different directions.", "By Löwdin's projections, F's p orbital along the axis of Vzz holds 1.87 electrons, and the two across it 1.88 each on average. These counts move charge from anions to cations, so they compare only between sites with like neighbours, and to about 0.03 electron. In our tests an imbalance of under 0.2 electron followed the gradient poorly."]}, "run_times": {"this_property": ["Our DFT code, r²SCAN single point with electric field gradients (10 atoms, 6×6×6 k-mesh): 8 s on 4 vCPUs (AMD EPYC).", "Our DFT code, r²SCAN single point (10 atoms, 6×6×6 k-mesh): 6 s on 4 vCPUs (AMD EPYC).", "Together these used 56 vCPU-seconds."]}}